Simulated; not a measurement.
{"formula": "Y2AlF9", "space_group": "P-3m1", "property": "Seebeck coefficient against doping and temperature", "of": {"carriers": "electrons"}, "method": {"name": "Boltzmann equation at a constant relaxation time, on HSE06's bands with spin–orbit coupling, as our own script fitted them to its levels and r²SCAN's", "program": "The DFT code and BoltzTraP2 26.3.1", "known_error": "In our only tests with gaps over 1 eV in r²SCAN, on three oxides and TiCoSb, whose gaps reach 2.2 eV, it fell short of all 14 measured coefficients, typically by a third."}, "notes": ["BoltzTraP2 interpolated the bands from 50 k-points that symmetry leaves distinct, and misses further points near the edges by about 3 meV.", "Each mass is that of one parabolic band with as many electrons and the same conductivity or Seebeck coefficient.", "The values without an axis are for grains of all orientations side by side.", "While one sign of carrier conducts, the coefficient depends on how the relaxation time changes with energy, and not on its length. The second set of values has scattering in proportion to the density of states, which in doped crystals missed measurements by more, nearly always falling short, and sometimes had the wrong sign.", "The highest power factor is sought among the dopings of 10¹⁷ to 10²¹ per cm³ that give the coefficient the carriers' own sign, and leave the Fermi level within 0.5 eV of the gap.", "Doping only moves the Fermi level in the static crystal's bands, which is crude at 10²¹ per cm³. Phonon drag and polarons are left out, and whether the crystal can be so doped or so heated isn't calculated.", "The remaining notes are on the crystal's structure and ground state.", "The gap of a halide in r²SCAN is typically 25 to 35% too narrow, by our tests."], "caution": "Some of these results are doubtful; see the notes after them.", "structure": {"cell": {"a": 5.77, "c": 7.152}, "sites": [["Y", "2d", "1/3", "2/3", 0.309], ["Al", "1a", 0, 0, 0], ["F", "3f", 0.5, 0, 0.5], ["F", "6i", 0.1487, 0.8513, 0.1445]], "relaxed_in": "r²SCAN", "starting_structure": "a calculated one, made by putting other elements into a structure from the Materials Project or the Crystallography Open Database and relaxing it with the learned potential PET-OMat"}, "values": {"net_doping_per_cm3": [1e+18, 1e+19, 1e+20, 1e+21], "seebeck_coefficient_microvolt_per_K": {"300 K": [-436, -243, -85, null], "600 K": [-526, -330, -150, null], "900 K": [-581, -384, -196, null]}, "seebeck_coefficient_with_scattering_by_density_of_states_microvolt_per_K": {"300 K": [-387, -199, -57, null], "600 K": [-478, -283, -112, null], "900 K": [-533, -336, -154, null]}, "seebeck_coefficient_by_axis_microvolt_per_K": {"a": {"300 K": [-434, -242, -85, null], "600 K": [-526, -330, -150, null], "900 K": [-582, -384, -197, null]}, "c": {"300 K": [-438, -244, -85, null], "600 K": [-527, -330, -150, null], "900 K": [-580, -383, -194, null]}}, "conductivity_over_relaxation_time_1e18_per_ohm_m_s": {"300 K": [0.044, 0.43, 4.2, null], "600 K": [0.043, 0.43, 4.2, null], "900 K": [0.042, 0.42, 4.2, null]}, "conductivity_over_relaxation_time_by_axis_1e18_per_ohm_m_s": {"a": {"300 K": [0.044, 0.44, 4.2, null], "600 K": [0.043, 0.43, 4.2, null], "900 K": [0.042, 0.42, 4.2, null]}, "c": {"300 K": [0.043, 0.43, 4.2, null], "600 K": [0.042, 0.42, 4.1, null], "900 K": [0.041, 0.41, 4.1, null]}}, "fermi_level_above_the_conduction_band_bottom_eV": {"300 K": [-0.07, 0.0, 0.12, null], "600 K": [-0.19, -0.06, 0.1, null], "900 K": [-0.33, -0.15, 0.07, null]}, "conductivity_mass_in_electron_masses": {"300 K": [0.65, 0.65, 0.67, null], "600 K": [0.66, 0.66, 0.67, null], "900 K": [0.67, 0.67, 0.68, null]}, "seebeck_mass_in_electron_masses": {"300 K": [0.64, 0.64, 0.64, null], "600 K": [0.65, 0.65, 0.66, null], "900 K": [0.66, 0.66, 0.67, null]}, "highest_power_factor_over_relaxation_time_1e10_W_per_m_K2_s": {"300 K": 3.3, "600 K": 9.6, "900 K": 18}, "doping_at_that_power_factor_per_cm3": {"300 K": 4e+19, "600 K": 2e+20, "900 K": 3e+20}, "seebeck_coefficient_at_that_power_factor_microvolt_per_K": {"300 K": -131, "600 K": -116, "900 K": -129}, "gap_of_these_bands_eV": 9.37}, "ground_state": {"method": "r²SCAN", "program": "dft", "energy_above_hull_meV_per_atom": 73, "magnetic_order": "none"}, "notes_on_the_results": {"notes": ["The bands are r²SCAN's, corrected by a fit to HSE06's own levels at 53 k-points. Near the edges the fit misses a point that is left out of it by about 2 meV, on average.", "The bands have a gap of 9.37 eV, against a gap of 8.02 eV in r²SCAN with spin–orbit coupling.", "Within 0.3 eV of their bottom, the conduction bands have minima at Γ (one valley).", "A null Seebeck coefficient at one doping is where the Fermi level would lie over 0.5 eV beyond the gap, which wasn't calculated.", "The remaining notes are on the crystal's structure and ground state.", "The crystal's relaxation began in space group P321 with 12 atoms in the primitive cell, and ended within 0.03 Å of the higher symmetry of space group P-3m1."]}, "run_times": {"this_property": ["r²SCAN+SOC single point with band energies, 3 runs (12 atoms, 4×4×4 k-mesh): from 12 s (bands at 6 k-points) to 30 s (bands at 55 k-points) on 16 vCPUs, summing to 56 s.", "Gaussian-process model of a hybrid's correction to the bands, 3 runs: 1 to 2 s each on 4 vCPUs (AMD EPYC), summing to 5 s.", "HSE06+SOC single point with band energies, 2 runs (12 atoms, 18 k-points, light settings): 2.9 min (bands at 20 k-points) and 3.0 min (bands at 27 k-points) on 16 vCPUs (AMD EPYC).", "BoltzTraP2, band interpolation and Boltzmann transport (12 atoms, 19 bands, 50 irreducible k-points): 7 s on 4 vCPUs (AMD EPYC).", "BoltzTraP2, band interpolation and search for valleys (12 atoms, 19 bands, 50 irreducible k-points): 3 s on 4 vCPUs (AMD EPYC).", "Together these used 1.8 vCPU-hours."]}}